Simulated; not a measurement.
{"formula": "Ca6Bi2AsP", "space_group": "P2_1/c", "property": "effective masses", "method": {"name": "r²SCAN+rVV10 without spin–orbit coupling or phonons, as the bare bands' conductivity masses, averaged over each edge's carriers at 300 K", "program": "The DFT code and BoltzTraP2 26.3.1", "known_error": "Without spin–orbit coupling, masses in compounds of Tl, Pb, Bi, Po or At can be far off, and in our tests on two lead chalcogenides were about four times the measured ones or more."}, "notes": ["A carrier's mass is the harmonic mean over directions.", "The distance to the next band is the least at one k-point, among the states within 0.1 eV of the edge.", "A density-of-states mass gives the effective density of states at 300 K, and can lie under the conductivity mass where a band isn't parabolic.", "Spin–orbit coupling on its heavy atoms can change the masses markedly.", "The remaining notes are on the crystal's structure and ground state.", "Without spin–orbit coupling, the gap in r²SCAN+rVV10 of a compound of Pb, Bi or Po can be far wider than the real one, as it is in PbTe and Bi₂Te₃.", "With spin–orbit coupling a gap in r²SCAN+rVV10 is usually too narrow, so it needn't be nearer the real one than the gap without."], "values": {"electron_mass_mₑ": 0.26, "electron_masses_by_direction_mₑ": {"along b": 0.2, "along a": 0.26, "normal to the ab plane": 0.35}, "electron_density_of_states_mass_mₑ": 0.22, "effective_density_of_conduction_states_at_300_K_per_cm3": 2.7e+18, "conduction_bottom_at": "Γ", "distance_to_the_next_conduction_band_eV": 0.02, "hole_mass_mₑ": 0.65, "hole_masses_by_direction_mₑ": {"at 2° from the normal to the ab plane": 0.37, "along b": 0.77, "at 2° from a": 1.5}, "hole_density_of_states_mass_mₑ": 0.71, "effective_density_of_valence_states_at_300_K_per_cm3": 1.5e+19, "valence_top_at": "Γ", "distance_to_the_next_valence_band_eV": 0.01}, "structure": {"cell": {"a": 7.514, "b": 7.875, "c": 13.065, "beta": 125.12}, "sites": [["Ca", "4e", 0.1447, 0.0444, 0.2525], ["Ca", "4e", 0.2504, 0.6944, 0.054], ["Ca", "4e", 0.3635, 0.1993, 0.0547], ["Bi", "4e", 0.2678, 0.0653, 0.7499], ["As", "2a", 0, 0, 0], ["P", "2d", 0.5, 0, 0.5]], "relaxed_in": "r²SCAN+rVV10", "starting_structure": "a calculated one from the Alexandria database"}, "ground_state": {"method": "r²SCAN+rVV10", "program": "dft", "energy_above_hull_meV_per_atom": 6, "magnetic_order": "none"}, "run_times": {"this_property": ["r²SCAN+rVV10 single point with band energies, 6 runs (20 atoms, 18 k-points): from 15 s (bands at 33 k-points) to 44 s (bands at 320 k-points) on 16 vCPUs (AMD EPYC), summing to 3.3 min.", "BoltzTraP2, band interpolation and Boltzmann transport (20 atoms, 10 bands, 609 irreducible k-points): 21 s on 4 vCPUs (AMD EPYC).", "Together these used 54 vCPU-minutes."]}}